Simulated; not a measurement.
{"formula": "PtAl", "space_group": "P2_13", "property": "relaxed structure and ground state", "method": {"name": "r²SCAN-L", "program": "VASP 6.6.1", "in_general": "The crystal is relaxed with density functional theory in VASP, a plane-wave PAW code, using r²SCAN-L, a meta-GGA functional that takes the density's Laplacian in place of the orbitals' kinetic energy, with spin. DFT starts from a learned potential's guess (PET-MAD or PET-OMat) where that lies near the starting structure, and from the starting structure too where the guess goes far. A few collinear magnetic orders are tried wherever a moment survives, and the relaxation keeps the starting symmetry unless such an order lowers it. All this is at 0 K, for perfectly ordered crystals, without zero-point energy, spin–orbit coupling, a Hubbard U or long-range dispersion forces. VASP gives the energies, forces and stresses, and our own optimiser moves the atoms and the cell, with the stress corrected for the finite cutoff. With moments it converges badly in VASP at these settings. In our tests on 16 small magnets a tenth of its runs failed, and only four crystals had a result after four or more hours on 16 CPUs. Four elements that it doesn't take here converged in it to energies that seem too low by over 0.1 eV per atom, and a compound could do the same.", "caveats": ["In our tests this functional took one or more elements, which it isn't run on, to energies that seem too low by over 0.1 eV per atom. A compound could do the same."]}, "values": {"volume_Å3_per_atom": 14.71, "density_g_per_cm3": 12.54, "formation_energy_eV_per_atom": -1.016, "band_gap_eV": 0.0, "magnetic_order": "none"}, "structure": {"cell": {"a": 4.9}, "sites": [["Pt", "4a", 0.0926, 0.0926, 0.0926], ["Al", "4a", 0.4062, 0.4062, 0.4062]], "relaxed_in": "r²SCAN-L", "starting_structure": "a calculated one from the Materials Project", "before_relaxation": {"space_group": "P2_13", "cell": {"a": 4.879}, "sites": [["Pt", "4a", 0.0949, 0.0949, 0.0949], ["Al", "4a", 0.406, 0.406, 0.406]]}}, "notes_on_the_results": {"notes": ["Relaxed PtAl: space group P2_13, 8 atoms in the primitive cell, 14.71 Å³ per atom, 12.54 g/cm³", "Neighbours: Pt has 7 Al (3 at 2.61, 3 at 2.62 and 1 at 2.66 Å) and 6 Pt at 3.03 Å. Al has 7 Pt (3 at 2.61, 3 at 2.62 and 1 at 2.66 Å) and 6 Al at 3.03 Å.", "Formation energy: −1.016 eV per atom, from fcc Pt (space group Fm-3m) and fcc Al (space group Fm-3m).", "Magnetism: no moments. No lower state came from starting with parallel spins.", "Band gap (r²SCAN-L): none, so it is a metal. Its electrons could fill whole bands, but these overlap the next by at least 1.24 eV. The density of states at the Fermi level, averaged over about 0.1 eV, is 0.18 per eV per atom."]}, "run_times": {"this_calculation": ["VASP, r²SCAN-L single point, 4 runs (8 atoms): from 58 s (250 k-points, light settings) to 3.3 min (54 k-points, spin-polarised, light settings) on 4 vCPUs, summing to 9.2 min.", "The learned potential PET-OMat, finite-difference Hessian to precondition DFT's relaxation (8 atoms): 9 s on 4 vCPUs (AMD EPYC).", "VASP, r²SCAN-L relaxation (8 atoms, 250 k-points, 4 steps): 6.8 min on 16 vCPUs (AMD EPYC).", "VASP, r²SCAN-L single point with band energies (8 atoms, 432 k-points, bands at 69 k-points): 2.2 min on 16 vCPUs (Intel Xeon).", "Together these used 3.0 vCPU-hours."]}}